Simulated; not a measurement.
{"formula": "NbNi2B2", "space_group": "I4/mmm", "property": "plasma frequency and Fermi velocity", "method": {"name": "r²SCAN", "program": "The DFT code and BoltzTraP2 26.3.1", "known_error": "In our tests on 28 metals, its plasma frequencies missed the measured ones by 13% in the median and were mostly too high, most of all in the magnets Fe and FeSn, at 1.7 and 2.6 times the measured."}, "notes": ["BoltzTraP2 interpolated the bands from 891 irreducible k-points. The sums over the Fermi surface are at 300 K, without spin–orbit coupling, averaged over magnetic domains. The plasma frequency is Drude's, unscreened. All electrons are taken to have one mean free path λ, which isn't calculated. Correlations that make electrons heavier are left out.", "These are the figures of the magnetic order that is given, and can change much with that order."], "caution": "The crystal's structure or ground state is in some doubt; see the notes after the results.", "structure": {"cell": {"a": 3.326, "c": 8.725}, "sites": [["Nb", "2a", 0, 0, 0], ["Ni", "4d", 0, 0.5, 0.25], ["B", "4e", 0, 0, 0.3983]], "relaxed_in": "r²SCAN", "starting_structure": "a calculated one from the Alexandria database"}, "values": {"plasma_frequency_eV": 4.99, "rms_fermi_velocity_1e5_m_per_s": 4.75, "resistivity_times_mean_free_path_1e-16_ohm_m2": 10.3, "lowest_plasma_frequency_eV": 4.14, "highest_plasma_frequency_eV": 6.34, "resistivity_times_mean_free_path_along_best_axis_1e-16_ohm_m2": 6.72, "resistivity_times_mean_free_path_along_worst_axis_1e-16_ohm_m2": 14.1}, "ground_state": {"method": "r²SCAN", "program": "dft", "energy_above_hull_meV_per_atom": 13, "magnetic_order": "antiferromagnetic", "kind_of_order_is_decided_in_this_method": false}, "notes_on_the_results": {"notes": ["The plasma frequency is 4.14 eV in the ab plane and 6.34 along c, with a root mean square of 4.99. On their own k-mesh, these sums have 0.41 states per eV and atom at the Fermi level.", "The resistivity times λ is 14.1 × 10⁻¹⁶ Ω m² in the ab plane and 6.72 along c, with a harmonic mean of 10.3.", "The remaining notes are on the crystal's structure and ground state.", "The magnetic order is undecided, since the lowest states are too close to rank with confidence. DFT often gives a metal weak moments that the real one lacks, so this one's may not be real."]}, "run_times": {"this_property": ["r²SCAN single point with band energies, 6 runs (10 atoms, 972 k-points, spin-polarised): from 18 s (bands at 445 k-points) to 26 s (bands at 320 k-points) on 16 vCPUs (AMD EPYC), summing to 2.2 min.", "BoltzTraP2, band interpolation and Boltzmann transport, 3 runs (10 atoms, 16 bands): from 6 s (137 irreducible k-points) to 18 s (891 irreducible k-points) on 4 vCPUs (AMD EPYC), summing to 32 s.", "Together these used 38 vCPU-minutes."]}}